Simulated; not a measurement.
{"material": "amorphous Sb₂₅Ge₁₀Se₅₅Te₁₀", "nominal_atomic_percent": {"Ge": 10.0, "Sb": 25.0, "Se": 55.0, "Te": 10.0}, "how_its_cells_were_made": "A learned potential (a NEP) cooled 6 melts of about 100 atoms (starting temperature 1200 K) at 0.7 to 2.1 K/ps, under 0.3 GPa, and another, PET-MAD, annealed them. VASP, in r²SCAN+rVV10 without spin, then relaxed each glass's atoms and volume at 0 K. The melts were cooled under a load, which was chosen to bring six trial glasses near their measured densities. So fast a quench leaves more disorder than a real glass has, and the composition may really crystallise or unmix.", "cells": 6, "density": {"method": "The volume that VASP's r²SCAN+rVV10 gave after the learned potential's quench.", "known_error": "It was about 4% under the measured density in 32 chalcogenide glasses and films.", "g_per_cm3": 4.98}, "thermal_conductivity": {"method": "Calculated by the harmonic theory of Allen and Feldman, in r²SCAN+rVV10 without spin, by our plane-wave PAW DFT code. That relaxed each cell's atoms again at its volume, to 0.003 eV/Å, and found its force constants by perturbation theory, at 300 eV and Γ. They were interpolated to 4×4×4 wavevectors, with the long-ranged forces of the Born charges. Those forces are left out in cell 2, where the filled and empty levels at that k-point, which may be a defect's, lie within 0.5 eV, and the levels there are smeared by 0.05 eV. A mode's diffusivity sums its couplings to the others by the heat flux, and we gave that sum's delta function a Gaussian's standard deviation of 0.34 to 0.35 meV, which is four spacings of the lower half of the modes. The modes have Bose–Einstein statistics, and the structure is frozen at every temperature. Anharmonicity, the long free paths of sound waves, any electrons' heat and a film's interfaces are left out.", "known_error": "It usually reads low, and it failed its check on changes. For about 35 chalcogenide glasses and films at room temperature, it gave a median of about 0.75 of the measured value, and 0.6 to 1.15 for eight in ten. Most bulk selenides read about 0.7, as did Ge₂Sb₂Te₅, the best-measured film, while one laboratory's films and two Te-rich glasses mostly read high. It followed the changes among bulk Ge–Ga–Se glasses, but among like tellurides it did worse than assuming none. Other temperatures are unchecked, and many such glasses soften or crystallise below 600 K.", "numerical_tests": "In tests on about ten chalcogenide cells, another k-point moved the value at 300 K by up to 4%, and the recommended 500 eV by about 1% at most. Leaving out the Born charges' forces lowered it by 2 to 6%. VASP's force constants, with our own sum, gave 7% more in one cell. Twice the atoms moved GeSe₂'s by −1 ± 3%.", "at_300_k_w_per_m_k": 0.147, "its_standard_error_over_the_cells": 0.003, "by_cell_at_300_k_w_per_m_k": {"1": 0.144, "2": 0.145, "3": 0.138, "4": 0.148, "5": 0.151, "6": 0.156}, "thermal_diffusivity_at_300_k_mm2_per_s": 0.116, "by_temperature_w_per_m_k": {"100 K": 0.134, "150 K": 0.141, "200 K": 0.145, "250 K": 0.146, "300 K": 0.147, "400 K": 0.148, "500 K": 0.148, "600 K": 0.148}}, "minimum_thermal_conductivity": {"method": "Cahill and Pohl's formula, for comparison, with the speeds of sound from Voigt's averages of VASP's r²SCAN+rVV10 elastic constants. For those a learned potential proposed how the ions follow a strain.", "known_error": "It reads high. For about 35 chalcogenides, the value at 300 K was a median 1.3 times the measured one, and 1.1 to 2.1 for eight in ten. Such cells' Young's moduli average about 14% under the measured ones, so the speeds are probably a little low.", "longitudinal_and_transverse_speeds_km_per_s": [2.11, 1.16], "at_300_k_w_per_m_k": 0.25, "at_high_temperature_w_per_m_k": 0.25}, "thermodynamics": {"method": "Our harmonic sums over the same r²SCAN+rVV10 modes of our DFT code, at constant volume.", "known_error": "They weren't checked against measurements. They leave out anharmonicity, expansion, the glass transition and the configurational entropy.", "heat_capacity_j_per_g_k": {"100 K": 0.198, "150 K": 0.229, "200 K": 0.243, "250 K": 0.251, "300 K": 0.255, "400 K": 0.26, "500 K": 0.262, "600 K": 0.263}, "vibrational_entropy_at_300_k_j_per_k_and_mole_of_atoms": 44.2, "zero_point_energy_mev_per_atom": 23.3}, "vibrations": {"method": "Our sums over the same harmonic r²SCAN+rVV10 modes and Allen–Feldman diffusivities of our DFT code, with the cells pooled. A participation ratio is 1 where all atoms share a mode's energy equally.", "known_error": "They weren't checked against measurements. In four cells of various glasses, VASP's wavenumbers agreed within about 5 cm⁻¹ (root mean square). So small a cell describes the lowest band poorly, and overstates a localised mode's participation ratio.", "columns": ["per cent of the modes", "their mean diffusivity in mm²/s", "per cent of the conductivity at 300 K", "their mean participation ratio at Γ", "per cent of the infrared intensity at Γ, by the Born charges of cells 1, 3, 4, 5 and 6"], "by_wavenumber_per_cm": {"0 to 20": [3.0, 0.44, 12.0, 0.41, 0.6], "20 to 40": [9.7, 0.278, 24.3, 0.48, 2.4], "40 to 60": [11.9, 0.192, 20.4, 0.47, 3.7], "60 to 80": [12.7, 0.142, 16.1, 0.45, 5.7], "80 to 100": [11.0, 0.106, 10.3, 0.4, 7.2], "100 to 120": [7.7, 0.066, 4.5, 0.27, 7.8], "120 to 140": [4.6, 0.045, 1.8, 0.18, 5.8], "140 to 160": [4.4, 0.034, 1.3, 0.11, 9.5], "160 to 180": [6.0, 0.05, 2.6, 0.16, 16.6], "180 to 200": [8.2, 0.048, 3.3, 0.2, 12.6], "200 to 220": [7.9, 0.035, 2.3, 0.17, 7.2], "220 to 240": [3.4, 0.011, 0.3, 0.07, 3.5], "240 to 260": [1.8, 0.008, 0.1, 0.05, 3.6], "260 to 280": [3.0, 0.009, 0.2, 0.06, 5.3], "280 to 300": [3.5, 0.013, 0.3, 0.06, 6.8], "300 to 320": [1.0, 0.007, 0.1, 0.04, 1.8], "320 to 340": [0.1, 0.0, 0.0, 0.05, 0.0]}}, "dielectric_response": {"method": "Perturbation theory in r²SCAN+rVV10 by our DFT code, on one shifted k-point, with the ions' part from the harmonic modes at Γ. One soft mode can dominate that part in a cell, so these are medians over cells 1, 3, 4, 5 and 6.", "known_error": "These weren't checked against measurements, and defect levels in a quenched cell's gap can inflate them. In 99 chalcogenide cells the electronic constant was a median 6% above that of a method in VASP, and the static one 9%. In cell 6, the program warned that the k-points may be too few for this response.", "electronic_dielectric_constant": 9.42, "static_dielectric_constant": 22.4, "mean_born_charges_e": {"Ge": 2.54, "Sb": 3.12, "Se": -1.79, "Te": -0.52}}, "notes_on_the_results": {"remarks": ["1 of the 6 melts showed Bragg peaks at first, and ended amorphous only when cooled again, faster."]}, "run_times": ["r²SCAN+rVV10 relaxation, perturbation theory with a field and Allen–Feldman sums in our DFT code, 5 runs (98 to 102 atoms): 1,053 to 3,019 s each on 16 vCPUs (AMD EPYC).", "r²SCAN+rVV10 relaxation, perturbation theory and Allen–Feldman sums in our DFT code (102 atoms): 3,016 s on 16 vCPUs (AMD EPYC)."]}